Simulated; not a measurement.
{"film": "amorphous In–Ga–Zn oxide (In:Ga:Zn = 10:1:1)", "defect": "one added H", "method": "Plane-wave PAW DFT in VASP 6.6.1, with the potentials In_d, Ga_d_GW, Zn, O and H, at 450 eV, in a periodic amorphous cell of about 72 metal atoms, made self-consistent at the one k-point (¼, ¼, ¼). Each run begins with a rough one in PBEsol, which in a charged cell gives a BRMIX warning, as it starts from neutral atoms. Every run is a single point at a structure that r²SCAN relaxed in our DFT code, in a cell that a learned potential had quenched. A defect's structure is a minimum from a search about one site. It needn't be the lowest there, nor its charge the stable one. The cell has one defect for about 100 O, and a uniform background cancels any charge. Its O are matched to the perfect film's by the least movement, which also names any vacant site, and a distance from the defect is from the nearest of that site and its H. The O K edge is the absorption of X-rays by one O's 1s electron, in the dipole approximation, as the mean of three polarisations. The cell is made self-consistent, without spin, with a whole 1s electron or half of one taken from that O and from the cell, in the meta-GGA r²SCAN or LAK. With that density held, the empty levels are found at four special k-points. A line's energy is its level, plus the cost in total energy of the whole hole in the same functional, plus one constant for each method, which puts crystalline ZnO's highest peak at 537.6 eV, the median of seven published spectra, which span 1.1 eV. Lines are Gaussians, 1 eV wide at half height, and there are no vibrations or excitations of a second electron. Everything is for 528 to 548 eV. The edge is where the cross-section first reaches 0.25 Mb, the mean energy is weighted by it, and a peak is a maximum that stands out by 3% of the highest. An initial-state shift is the depth of r²SCAN's 1s level with no hole, less the mean in the perfect cell. For that, the levels of the half of the atoms that lie furthest from the defect are aligned with the perfect cell's. The O is the hydroxyl's, or at a vacancy the one within 4 Å whose level the vacancy changes most, up or down. It's compared with the O at the same site of the perfect film. A film's spectrum would be the mean over all its O. The initial-state shifts aren't corrected for the charged defect's periodic images or background. In, Ga and Zn count as bonded to O within 2.65, 2.35 and 2.5 Å, and to H within 2.45, 2.2 and 2.25, and H to O within 1.3.", "film's_making": "The film is modelled by 7 cubic, periodic and stoichiometric cells of 177 atoms, with no surface and no hydrogen of their own. A learned potential cooled each from a melt, at 30 K/ps from 1,900 to 700 K, at no pressure. Most compositions were cooled more slowly, but those like this one then tend to crystallise. 1 more of this film's cells was dropped for beginning to crystallise. r²SCAN relaxed the cells to zero pressure, though a cube keeps a shear stress of about 1 GPa, and aged them: it put a vacancy (neutral, and +2) or a proton at each O, or a hydride beside each metal atom, relaxed, undid that and relaxed again, and kept any form that was over 0.04 eV lower with no O–O or metal–metal bond. A wider search can still find lower ones. A sputtered or ALD film isn't made so, and its structure may differ.", "known_errors": "At three sites in r²SCAN with a whole hole, a 3×3×3 mesh in place of the four k-points changed the cross-section by 1% on average, and moved the edge and peaks by at most 0.1 eV, though a faint peak can come or go. No larger cell was tried, and no second code has repeated a spectrum.", "lab_check": "Six measured peaks of crystalline β-Ga₂O₃, In₂O₃ and Mg(OH)₂ were compared with our nearest ones. On the scale that we had fixed beforehand, from the highest peaks of ZnO and MgO, r²SCAN's with a whole hole were 1.0 eV off on average, or 30% of the peaks' spacing, which misses our bar of 15%. That matched different peaks of MgO, so after seeing the spectra we set the scale here on ZnO alone. On it the miss is 0.5 eV (15%) with a whole hole in either functional, which is no fresh test. Half a hole does as well on the oxides, but gives no separate first peak in the hydroxide. The heights weren't checked, and we found no measured spectrum of a film like these or of a defect.", "series": "O K edges: added H atoms in amorphous In–Ga–Zn oxide (In:Ga:Zn = 10:1:1)", "cell": {"name": "cell 2, site 94", "atoms_with_no_defect": "In60 Ga6 Zn6 O105", "side_Å": 13.31, "film's_density_g/cm³": 6.57}, "charge": "+1", "hydrogen_is": "a hydroxyl", "atoms_within_4_Å_of_the_defect_or_described_below,_by_their_numbers_in_this_cell,_xyz_in_Å": "H 177: 0.00 0.00 0.00; O 94: 0.97 -0.12 0.02; O 150: -2.06 0.45 -1.15; In 30: 1.74 1.84 -0.71; In 13: 1.27 -1.95 -1.32; In 16: 1.53 -1.28 1.98; O 161: -0.99 -2.38 -1.27; O 86: -0.28 2.42 -1.55; Ga 60: -1.94 2.21 -0.64; O 176: 0.64 -0.64 -2.90; O 146: -0.53 -1.89 2.38; O 142: -1.58 2.56 1.11; In 40: -0.94 0.74 -2.98; O 173: 1.28 2.78 1.08; O 138: 1.23 -3.04 0.57; In 42: -2.95 -1.43 -1.00; In 2: -0.91 -3.43 0.68; O 152: -2.84 -2.33 0.94; O 109: 1.47 0.20 3.51; In 25: -2.53 -1.20 2.65; O 159: 3.53 -0.97 1.50", "O": "atom 94", "is": "a hydroxyl's O", "neighbours_(and_how_many_O_each_metal_has)": "In at 2.24 Å (5 O), In at 2.29 Å (6 O), In at 2.34 Å (6 O); H at 0.974 Å", "from_the_defect_Å": 0.97, "in_the_perfect_film": "In at 2.07 Å (5 O), In at 2.10 Å (6 O), In at 2.16 Å (6 O)", "moved_from_there_Å": 0.2, "initial-state_shift_in_r²SCAN_eV": 1.53, "of_which_the_change_from_the_perfect_film_eV": 1.92, "absorption_in_the_perfect_film": {"cross-section_in_Mb_at_every_0.5_eV_from_528_eV": {"r²SCAN, whole hole": "0.00 0.00 0.00 0.01 0.03 0.10 0.20 0.33 0.49 0.73 0.95 1.02 0.89 0.67 0.54 0.61 0.79 0.76 0.59 0.56 0.61 0.61 0.62 0.62 0.58 0.51 0.46 0.42 0.38 0.37 0.36 0.33 0.29 0.25 0.25 0.27 0.27 0.25 0.26 0.28 0.29", "r²SCAN, half a hole": "0.00 0.00 0.01 0.03 0.07 0.14 0.22 0.33 0.48 0.69 0.91 1.05 1.02 0.86 0.72 0.77 0.88 0.78 0.70 0.74 0.73 0.75 0.81 0.84 0.78 0.67 0.60 0.54 0.49 0.46 0.43 0.37 0.32 0.30 0.32 0.31 0.28 0.28 0.29 0.30 0.30", "LAK, whole hole": "0.00 0.00 0.00 0.01 0.04 0.11 0.21 0.33 0.50 0.72 0.93 0.98 0.87 0.72 0.61 0.69 0.78 0.66 0.52 0.52 0.56 0.57 0.59 0.60 0.56 0.49 0.44 0.42 0.39 0.38 0.36 0.32 0.27 0.24 0.24 0.26 0.27 0.25 0.27 0.29 0.30"}, "peaks_in_eV_(and_Mb)": {"r²SCAN, whole hole": "533.4 (1.03), 536.2 (0.81), 539.1 (0.63)", "r²SCAN, half a hole": "533.7 (1.06), 536.0 (0.88), 539.4 (0.84)", "LAK, whole hole": "533.3 (0.98), 536.0 (0.78), 539.3 (0.60)"}, "edge_eV": {"r²SCAN, whole hole": 531.19, "r²SCAN, half a hole": 531.15, "LAK, whole hole": 531.16}, "mean_energy_eV": {"r²SCAN, whole hole": 537.91, "r²SCAN, half a hole": 538.05, "LAK, whole hole": 537.87}}, "absorption_with_the_defect": {"cross-section_in_Mb_at_every_0.5_eV_from_528_eV": {"r²SCAN, whole hole": "0.00 0.00 0.00 0.00 0.00 0.00 0.00 0.00 0.01 0.03 0.10 0.23 0.44 0.82 1.36 1.83 1.82 1.33 0.83 0.66 0.63 0.62 0.64 0.59 0.56 0.58 0.61 0.63 0.59 0.50 0.42 0.35 0.35 0.37 0.36 0.32 0.28 0.26 0.25 0.24 0.25", "r²SCAN, half a hole": "0.00 0.00 0.00 0.00 0.00 0.00 0.00 0.00 0.01 0.05 0.11 0.20 0.32 0.53 0.82 1.09 1.25 1.32 1.30 1.24 1.03 0.84 0.77 0.76 0.78 0.78 0.86 0.91 0.81 0.66 0.53 0.48 0.47 0.45 0.42 0.37 0.33 0.30 0.29 0.28 0.29", "LAK, whole hole": "0.00 0.00 0.00 0.00 0.00 0.00 0.00 0.00 0.01 0.04 0.11 0.24 0.48 0.90 1.45 1.82 1.72 1.27 0.84 0.63 0.58 0.58 0.62 0.57 0.51 0.51 0.56 0.62 0.60 0.52 0.44 0.37 0.35 0.36 0.35 0.32 0.28 0.25 0.24 0.23 0.24"}, "peaks_in_eV_(and_Mb)": {"r²SCAN, whole hole": "535.7 (1.91), 541.5 (0.63)", "r²SCAN, half a hole": "536.5 (1.32), 541.4 (0.91)", "LAK, whole hole": "535.6 (1.85), 541.6 (0.62)"}, "edge_eV": {"r²SCAN, whole hole": 533.56, "r²SCAN, half a hole": 533.74, "LAK, whole hole": 533.51}, "mean_energy_eV": {"r²SCAN, whole hole": 538.8, "r²SCAN, half a hole": 539.47, "LAK, whole hole": 538.74}}, "change_from_the_perfect_film_eV": {"edge": {"r²SCAN, whole hole": 2.37, "r²SCAN, half a hole": 2.59, "LAK, whole hole": 2.35}, "mean energy": {"r²SCAN, whole hole": 0.89, "r²SCAN, half a hole": 1.42, "LAK, whole hole": 0.87}}, "run_times": ["r²SCAN ground state, with core levels and field gradients, in VASP, 2 runs (177 to 178 atoms): 630 to 806 s each on 16 vCPUs (AMD EPYC, Intel Xeon).", "r²SCAN single point with a core hole, and its absorption at that density, in VASP, 2 runs (177 to 178 atoms): 2,037 to 2,189 s each on 16 vCPUs (Intel Xeon).", "r²SCAN single point with half a core hole, and its absorption at that density, in VASP, 2 runs (177 to 178 atoms): 2,273 to 3,291 s each on 16 vCPUs (AMD EPYC, Intel Xeon).", "LAK single point with a core hole, and its absorption at that density, in VASP, 2 runs (177 to 178 atoms): 3,008 to 3,081 s each on 16 vCPUs (AMD EPYC).", "LAK ground state, with core levels and field gradients, in VASP, 2 runs (177 to 178 atoms): 697 to 754 s each on 16 vCPUs (AMD EPYC, Intel Xeon)."]}